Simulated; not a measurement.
{"material": "amorphous Zr₆₀La₂₁Ta₁₉ oxide", "family": "amorphous high-κ oxides", "design": {"base": "Zr", "second": "La", "second_percent": 21, "third": "Ta", "third_percent": 19, "fourth": null, "fourth_percent": 0, "nitrogen": 0}, "nominal_atomic_percent": {"La": 7.02, "O": 66.56, "Ta": 6.35, "Zr": 20.07}, "method": "One cell of this glass, which learned potentials quenched from the melt and DFT then relaxed. One cell's values scatter about the glass's. Springs kept the hot anions from pairing. So fast a quench leaves more disorder than a real glass has, and the composition may really crystallise or unmix. VASP then calculated the cells in r²SCAN+rVV10 at one k-point, without spin. A cell counts as relaxed if no force is over 0.15 eV/Å. A learned potential proposes how the ions follow a strain or a field, and directions in which it slides are pinned. That can leave one cell's modulus a fifth too high. The moduli are Voigt's averages, an upper bound. Neighbours are counted within 1.32 times the cation's usual distance to its three nearest anions, and their means are over the cations. The mean bond length averages each kind of bond's median. The formation energy is from the elements' crystals and molecules, whose runs had their own cutoff and k-meshes, with no correction. The electrons' responses are plain r²SCAN's. The spectrum is of independent electrons on a finer mesh, with the empty bands raised by HSE06's shift. Tauc's line is fitted where α is 30,000 to 200,000 per cm, and no gap is given where it ends well below the cells' lowest transitions. The index is at 633 nm, from ε∞ in a finite field, with that spectrum's dispersion.", "check_against_measurements": {"summary": "Against measurements on dense films and bulk glasses of oxides and oxynitrides, this method's mean error, and its root-mean-square error in a change, were: density 1% low and 5% (45 cases); Young's modulus 18% low and 21% (29 cases); index 1% high and 3% (34 cases); dielectric constant κ 3% low and 37% (76 cases); Tauc gap 13% low and 23% (31 cases, and 1 with no value). Over amorphous materials of all sorts, they were 1% high and 2% for 50 bond lengths, and 1% high and 13% for 53 coordination numbers. No formation energy or thermal conductivity was compared.", "properties": {"density": {"bar": "met", "least_change_taken_as_resolved": "12%"}, "Young's modulus": {"bar": "missed, with an error in a change of 21% (23% among films), against a bar of 11% and 64% for predicting no change", "least_change_taken_as_resolved": "26%"}, "refractive index": {"bar": "missed, with an error in a change of 4.1% among films, against a bar of 3.5% and 19% for predicting no change", "least_change_taken_as_resolved": "7%"}, "dielectric constant κ": {"bar": "missed, with an error in a change of 37% (45% among films), against a bar of 15% and 90% for predicting no change", "least_change_taken_as_resolved": "57%"}, "Tauc gap": {"bar": "missed, with an error in a change of 23%, against a bar of 9% and 39% for predicting no change", "least_change_taken_as_resolved": "26%"}, "mean bond length": {"bar": "missed, with an error in a change of 2.7% among films, against a bar of 2% and 22% for predicting no change", "least_change_taken_as_resolved": "4%"}, "mean coordination number": {"bar": "missed, with an error in a change of 13% (15% among films), against a bar of 10% and 69% for predicting no change", "least_change_taken_as_resolved": "17%"}}}, "known_limit": "In the comparison with measurements, five of nine films with much La or Zr had a calculated κ of 1.6 to 1.8 times the measured one, though two of LaLuO₃ had a third too little. So a rise in κ that comes from adding either may not be real.", "atoms_in_the_cell": {"La": 7, "O": 68, "Ta": 7, "Zr": 20}, "density_g_per_cm3": 6.243, "youngs_modulus_gpa": 118.94, "mean_coordination": 6.5, "mean_bond_length_angstrom": 2.193, "formation_energy_ev_per_atom": -3.577, "bulk_modulus_gpa": 116.65, "shear_modulus_gpa": 44.712, "failures": [], "structure_from_the_learned_potential": {"cubic_cell_side_angstrom": 11.128, "positions_angstrom": {"La": [[1.206, 1.575, 5.082], [3.605, 0.26, 2.006], [11.044, 9.871, 7.494], [9.04, 2.237, 3.362], [4.795, 6.691, 8.473], [3.487, 9.949, 6.107], [5.401, 7.809, 1.474]], "O": [[4.24, 2.474, 6.037], [3.782, 1.9, 8.713], [6.812, 5.152, 8.531], [7.296, 3.465, 5.953], [7.858, 9.407, 5.34], [1.668, 9.605, 9.568], [9.629, 11.03, 0.28], [6.674, 2.261, 8.325], [0.365, 5.225, 5.805], [1.48, 2.996, 7.193], [2.138, 3.738, 0.191], [9.267, 2.82, 8.547], [6.012, 7.491, 10.317], [3.101, 5.044, 5.643], [7.257, 5.611, 1.52], [6.439, 0.124, 6.938], [10.982, 4.907, 1.495], [9.998, 8.6, 10.169], [0.229, 0.919, 9.294], [10.859, 10.885, 5.004], [3.787, 4.339, 9.329], [10.689, 7.497, 4.234], [9.518, 7.357, 1.465], [8.747, 6.289, 10.365], [6.04, 8.484, 7.183], [8.983, 3.807, 0.054], [4.835, 4.133, 3.879], [2.7, 1.063, 10.992], [5.914, 3.72, 10.932], [6.997, 10.126, 9.332], [9.394, 5.473, 7.518], [4.583, 7.128, 3.869], [2.013, 1.941, 2.791], [3.344, 9.047, 0.93], [2.351, 5.652, 7.912], [5.229, 9.56, 4.719], [0.443, 7.436, 7.662], [2.215, 10.533, 3.894], [5.742, 10.281, 1.817], [9.277, 5.486, 3.181], [9.96, 2.484, 6.012], [0.719, 9.058, 1.266], [1.722, 0.183, 7.055], [0.149, 4.78, 9.182], [4.35, 5.631, 1.865], [9.002, 11.034, 7.447], [4.417, 2.598, 1.554], [7.853, 9.153, 0.618], [7.878, 6.715, 5.172], [8.671, 8.251, 8.028], [1.943, 6.77, 4.293], [0.73, 6.876, 10.57], [5.419, 0.872, 10.756], [3.417, 7.677, 6.701], [7.866, 0.529, 2.288], [10.838, 2.169, 1.143], [7.598, 1.152, 4.899], [5.177, 0.866, 3.818], [5.661, 6.026, 6.318], [2.007, 4.784, 2.84], [7.034, 3.168, 3.069], [0.043, 3.357, 3.632], [1.301, 8.783, 5.798], [7.959, 1.599, 10.544], [3.954, 10.451, 8.433], [9.736, 9.477, 2.84], [3.173, 7.011, 10.337], [6.97, 8.341, 3.224]], "Ta": [[1.789, 6.797, 6.311], [9.119, 5.463, 1.064], [9.951, 9.274, 0.898], [1.969, 8.426, 10.957], [3.538, 5.557, 3.77], [1.105, 3.252, 1.839], [7.558, 9.671, 7.164]], "Zr": [[9.969, 1.753, 10.477], [8.168, 1.704, 6.914], [6.703, 10.586, 3.713], [0.2, 5.498, 3.777], [5.743, 4.139, 1.861], [1.976, 5.312, 9.965], [3.307, 3.693, 7.305], [7.767, 8.245, 9.949], [10.719, 3.886, 7.318], [4.019, 2.692, 10.727], [6.045, 7.728, 5.154], [5.512, 0.514, 8.766], [5.795, 2.511, 4.723], [0.529, 9.426, 3.989], [2.251, 0.486, 9.097], [7.51, 5.306, 6.628], [7.184, 0.03, 0.486], [10.32, 6.674, 9.047], [8.838, 7.533, 3.493], [7.468, 3.606, 9.686]]}}, "structure_relaxed_by_dft": {"cubic_cell_side_angstrom": 11.107, "positions_angstrom": {"La": [[1.239, 1.573, 5.059], [3.614, 0.248, 1.986], [11.035, 9.855, 7.513], [9.03, 2.257, 3.392], [4.785, 6.666, 8.47], [3.454, 9.954, 6.057], [5.382, 7.793, 1.458]], "O": [[4.141, 2.446, 5.957], [3.797, 1.913, 8.678], [6.795, 5.158, 8.514], [7.228, 3.426, 5.946], [7.905, 9.355, 5.331], [1.662, 9.595, 9.57], [9.6, 10.985, 0.257], [6.675, 2.275, 8.313], [0.38, 5.246, 5.805], [1.473, 3.008, 7.162], [2.151, 3.755, 0.207], [9.262, 2.823, 8.543], [6.013, 7.463, 10.302], [3.067, 5.061, 5.612], [7.222, 5.657, 1.569], [6.45, 0.111, 6.945], [10.963, 4.9, 1.496], [9.966, 8.544, 10.183], [0.227, 0.876, 9.256], [10.846, 10.901, 4.94], [3.782, 4.346, 9.311], [10.651, 7.481, 4.217], [9.492, 7.33, 1.487], [8.724, 6.215, 10.349], [6.101, 8.396, 7.212], [8.926, 3.76, 0.13], [4.832, 4.167, 3.872], [2.691, 1.088, 10.962], [5.91, 3.743, 10.913], [7.006, 10.099, 9.32], [9.362, 5.472, 7.494], [4.548, 7.167, 3.842], [2.054, 1.948, 2.786], [3.32, 9.02, 0.97], [2.386, 5.666, 7.891], [5.276, 9.57, 4.792], [0.487, 7.421, 7.686], [2.225, 10.503, 3.875], [5.743, 10.254, 1.808], [9.255, 5.428, 3.198], [9.913, 2.512, 5.987], [0.698, 9.03, 1.307], [1.723, 0.194, 7.035], [0.162, 4.792, 9.148], [4.305, 5.637, 1.835], [9.004, 11.012, 7.446], [4.422, 2.611, 1.557], [7.829, 9.109, 0.633], [7.823, 6.668, 5.15], [8.721, 8.243, 8.015], [1.928, 6.786, 4.253], [0.723, 6.86, 10.594], [5.404, 0.866, 10.746], [3.46, 7.672, 6.619], [7.867, 0.545, 2.266], [10.848, 2.144, 1.115], [7.576, 1.126, 4.895], [5.176, 0.84, 3.791], [5.607, 5.956, 6.28], [1.998, 4.776, 2.833], [7.0, 3.157, 3.064], [0.063, 3.336, 3.625], [1.274, 8.754, 5.777], [7.933, 1.585, 10.486], [3.953, 10.442, 8.408], [9.664, 9.462, 2.858], [3.172, 7.017, 10.309], [6.935, 8.334, 3.237]], "Ta": [[1.8, 6.795, 6.293], [9.094, 5.44, 1.085], [9.906, 9.24, 0.93], [1.952, 8.404, 10.956], [3.524, 5.574, 3.733], [1.11, 3.237, 1.831], [7.576, 9.637, 7.144]], "Zr": [[9.947, 1.715, 10.445], [8.157, 1.701, 6.905], [6.728, 10.558, 3.696], [0.201, 5.49, 3.764], [5.738, 4.163, 1.86], [1.982, 5.32, 9.958], [3.299, 3.707, 7.265], [7.755, 8.234, 9.93], [10.699, 3.891, 7.297], [4.019, 2.709, 10.706], [5.994, 7.696, 5.161], [5.513, 0.531, 8.749], [5.749, 2.498, 4.691], [0.517, 9.404, 3.953], [2.263, 0.492, 9.069], [7.464, 5.273, 6.607], [7.171, 0.024, 0.469], [10.282, 6.667, 9.019], [8.782, 7.499, 3.516], [7.472, 3.624, 9.683]]}}, "run_times": ["melt and quench on the learned potential PET-MAD-S 1.6 (with VASP's single points, to correct its pressure), 6 runs (96 to 104 atoms): 5,587 to 6,894 s each on 4 vCPUs (AMD EPYC).", "r²SCAN+rVV10 relaxation in VASP, 6 runs (96 to 104 atoms): 626 to 1,933 s each on 16 vCPUs (AMD EPYC, Intel Xeon).", "r²SCAN response to a field in VASP, 4 runs (96 to 104 atoms): 2,061 to 3,546 s each on 16 vCPUs (AMD EPYC, Intel Xeon).", "r²SCAN+rVV10 force constants in VASP, 4 runs (96 to 104 atoms): 704 to 925 s each on 16 vCPUs (AMD EPYC).", "r²SCAN+rVV10 elastic constants in VASP, 6 runs (96 to 104 atoms): 817 to 2,073 s each on 16 vCPUs (AMD EPYC, Intel Xeon).", "HSE06 levels in VASP, 4 runs (96 to 104 atoms): 219 to 575 s each on 16 vCPUs (AMD EPYC, Intel Xeon).", "r²SCAN optical spectrum in VASP, 4 runs (96 to 104 atoms): 661 to 1,776 s each on 16 vCPUs (AMD EPYC, Intel Xeon)."]}